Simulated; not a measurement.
{"formula": "LiB3O5", "space_group": "Pna2_1", "property": "formation and cohesive energy", "units": {"formation energy": "eV per atom", "cohesive energy": "eV per atom"}, "notes": ["The measured volume is a single paper's, mostly at room temperature, and other papers' can differ from it by 1 or 2%.", "These energies are for 0 K, without zero-point motion, and without spin–orbit coupling unless their method names it.", "The starting structure is a measured one from the Crystallography Open Database, with 36 atoms in the primitive cell.", "A method without structure_from relaxed the crystal itself. Its time sums all of its runs on this crystal, with any search of magnetic orders. A method with structure_from starts from that ground state, whose runs its time leaves out, and so does one with relaxed_again_from, which then relaxes the crystal by its own method. Runs on elements and free atoms, which many crystals share, are mostly left out too. Machines differ, so like runs' times can differ severalfold. K-points are counted before symmetry."], "calculated": {"learned potentials": [{"method": "MACE-MPA-0 (a learned potential that was trained on PBE), at its own relaxed structure and not DFT's", "program": "UPET 0.3.1; MACE 0.3.16; ASE 3.30", "values": {"formation energy": -2.383}, "vCPU_hours": 2.7, "longest_run": "The learned potentials MACE-MPA-0, PET-MAD, PET-OMat and PET-OMATPES, relaxation in each (128 atoms): 7.3 min on 16 vCPUs (AMD EPYC)", "time_is_shared_with": ["PET-MAD", "PET-OMATPES", "PET-OMat"]}, {"method": "PET-MAD (a learned potential that was trained on r²SCAN), at its own relaxed structure and not DFT's", "program": "UPET 0.3.1; MACE 0.3.16; ASE 3.30", "values": {"formation energy": -2.597}, "vCPU_hours": 2.7, "longest_run": "The learned potentials MACE-MPA-0, PET-MAD, PET-OMat and PET-OMATPES, relaxation in each (128 atoms): 7.3 min on 16 vCPUs (AMD EPYC)", "time_is_shared_with": ["PET-OMATPES", "PET-OMat", "MACE-MPA-0"]}, {"method": "PET-OMat (a learned potential that was trained on PBE), at its own relaxed structure and not DFT's", "program": "UPET 0.3.1; MACE 0.3.16; ASE 3.30", "values": {"formation energy": -2.424}, "vCPU_hours": 2.7, "longest_run": "The learned potentials MACE-MPA-0, PET-MAD, PET-OMat and PET-OMATPES, relaxation in each (128 atoms): 7.3 min on 16 vCPUs (AMD EPYC)", "time_is_shared_with": ["PET-MAD", "PET-OMATPES", "MACE-MPA-0"]}, {"method": "PET-OMATPES (a learned potential that was trained on r²SCAN), at its own relaxed structure and not DFT's", "program": "UPET 0.3.1; MACE 0.3.16; ASE 3.30", "values": {"formation energy": -2.579}, "vCPU_hours": 2.7, "longest_run": "The learned potentials MACE-MPA-0, PET-MAD, PET-OMat and PET-OMATPES, relaxation in each (128 atoms): 7.3 min on 16 vCPUs (AMD EPYC)", "time_is_shared_with": ["PET-MAD", "PET-OMat", "MACE-MPA-0"]}], "the local density approximation": [{"method": "LDA", "program": "our DFT code", "notes": ["Its PAW files were made for PBE, and in tests two programs' LDA formation energies typically differed by 0.01 eV per atom, and by 0.02 in oxides."], "values": {"formation energy": -2.716}, "volume_above_measured_percent": -3.7, "vCPU_hours": 0.3, "longest_run": "Our DFT code, LDA single point (36 atoms, 36 k-points, spin-polarised): 29 s on 4 vCPUs (AMD EPYC)"}], "GGAs": [{"method": "BLYP", "program": "our DFT code", "values": {"formation energy": -2.535}, "volume_above_measured_percent": 5.5, "vCPU_hours": 0.43, "longest_run": "Our DFT code, BLYP single point (36 atoms, 45 k-points, spin-polarised): 71 s on 4 vCPUs (Intel Xeon)"}, {"method": "PBE", "program": "VASP 6.6.1", "values": {"formation energy": -2.413}, "volume_above_measured_percent": 3.4}, {"method": "PBE", "program": "our DFT code", "values": {"formation energy": -2.414}, "volume_above_measured_percent": 3.4, "vCPU_hours": 0.49, "longest_run": "Our DFT code, PBE relaxation (36 atoms, 45 k-points, 8 steps): 69 s on 16 vCPUs (Intel Xeon)"}, {"method": "PBEsol", "program": "our DFT code", "values": {"formation energy": -2.478}, "volume_above_measured_percent": 0.4, "vCPU_hours": 0.27, "longest_run": "Our DFT code, PBEsol single point (36 atoms, 45 k-points, spin-polarised): 32 s on 4 vCPUs (AMD EPYC)"}, {"method": "PBEsol", "program": "VASP 6.6.1", "values": {"formation energy": -2.478}, "volume_above_measured_percent": 0.5}, {"method": "revPBE", "program": "our DFT code", "caution": "Some of these results are doubtful; see the notes after them.", "values": {"formation energy": -2.3}, "volume_above_measured_percent": 12.6, "vCPU_hours": 0.75, "longest_run": "Our DFT code, revPBE relaxation (36 atoms, 45 k-points, 28 steps): 1.8 min on 16 vCPUs (AMD EPYC)", "notes_on_the_results": {"notes": ["Its relaxation moved far from the starting structure, so its bonding may differ from the real crystal's."]}}, {"method": "RPBE", "program": "our DFT code", "caution": "Some of these results are doubtful; see the notes after them.", "values": {"formation energy": -2.293}, "volume_above_measured_percent": 13.3, "vCPU_hours": 1.6, "longest_run": "Our DFT code, RPBE relaxation (36 atoms, 45 k-points, 26 steps): 4.8 min on 16 vCPUs (AMD EPYC)", "notes_on_the_results": {"notes": ["Its relaxation moved far from the starting structure, so its bonding may differ from the real crystal's."]}}], "GGAs with dispersion forces": [{"method": "BEEF-vdW", "program": "VASP 6.6.1", "values": {"formation energy": -2.411}, "volume_above_measured_percent": 3.4}, {"method": "optB86b-vdW", "program": "VASP 6.6.1", "values": {"formation energy": -2.537}, "volume_above_measured_percent": 0.7}, {"method": "optB88-vdW", "program": "VASP 6.6.1", "values": {"formation energy": -2.614}, "volume_above_measured_percent": 0.7}, {"method": "PBE+D3", "program": "our DFT code", "values": {"formation energy": -2.443}, "volume_above_measured_percent": 0.7, "vCPU_hours": 0.32, "longest_run": "Our DFT code, PBE+D3 single point with band energies (36 atoms, 45 k-points, bands at 22 k-points): 40 s on 4 vCPUs (Intel Xeon)"}, {"method": "rev-vdW-DF2", "program": "VASP 6.6.1", "values": {"formation energy": -2.535}, "volume_above_measured_percent": 0.8}, {"method": "revPBE+D3", "program": "our DFT code", "values": {"formation energy": -2.344}, "volume_above_measured_percent": 0.9, "vCPU_hours": 0.39, "longest_run": "Our DFT code, revPBE+D3 single point (36 atoms, 45 k-points, spin-polarised): 60 s on 4 vCPUs (Intel Xeon)"}, {"method": "rVV10", "program": "VASP 6.6.1", "values": {"formation energy": -2.537}, "volume_above_measured_percent": 1.4}, {"method": "vdW-DF-cx", "program": "VASP 6.6.1", "values": {"formation energy": -2.484}, "volume_above_measured_percent": 1.0}, {"method": "vdW-DF2", "program": "VASP 6.6.1", "values": {"formation energy": -2.638}, "volume_above_measured_percent": 4.0}, {"method": "vdW-DF3-opt2", "program": "VASP 6.6.1", "values": {"formation energy": -2.562}, "volume_above_measured_percent": 0.1}, {"method": "BEEF-vdW, with its ensemble's spread", "program": "VASP 6.6.1", "relaxed_again_from": "r²SCAN", "uncertainty_of_the_calculation": {"formation energy": 0.23}, "values": {"formation energy": -2.411}}], "meta-GGAs": [{"method": "LAK", "program": "VASP 6.6.1", "values": {"formation energy": -2.563}, "volume_above_measured_percent": 0.2}, {"method": "MS2", "program": "VASP 6.6.1", "values": {"formation energy": -2.466}, "volume_above_measured_percent": -0.7}, {"method": "r²SCAN", "program": "our DFT code", "values": {"formation energy": -2.587, "cohesive energy": 6.4}, "volume_above_measured_percent": -0.2, "vCPU_hours": 0.34, "longest_run": "Our DFT code, r²SCAN single point (36 atoms, 45 k-points, spin-polarised): 54 s on 4 vCPUs (Intel Xeon 6975P-C)"}, {"method": "r²SCAN", "program": "VASP 6.6.1", "values": {"formation energy": -2.581, "cohesive energy": 6.37}, "volume_above_measured_percent": -0.4}, {"method": "r²SCAN", "program": "ABINIT 10.8.3", "notes": ["With this program's PAW files, the formation energies of some oxides, nitrides and fluorides lay 0.04 to 0.07 eV per atom from another program's in tests."], "values": {"formation energy": -2.578}, "volume_above_measured_percent": -0.1}, {"method": "r²SCAN+D3", "program": "our DFT code", "values": {"formation energy": -2.604}, "volume_above_measured_percent": -1.4, "vCPU_hours": 0.53, "longest_run": "Our DFT code, r²SCAN+D3 single point (36 atoms, 45 k-points, spin-polarised): 43 s on 16 vCPUs (Intel Xeon)"}, {"method": "r²SCAN+D4", "program": "our DFT code", "values": {"formation energy": -2.608}, "volume_above_measured_percent": -1.2, "vCPU_hours": 0.43, "longest_run": "Our DFT code, r²SCAN+D4 relaxation (36 atoms, 45 k-points, 6 steps): 40 s on 16 vCPUs (AMD EPYC)"}, {"method": "r²SCAN+rVV10", "program": "our DFT code", "values": {"formation energy": -2.618, "cohesive energy": 6.48}, "volume_above_measured_percent": -1.5, "vCPU_hours": 0.83, "longest_run": "Our DFT code, r²SCAN+rVV10 relaxation (36 atoms, 45 k-points, 7 steps): 64 s on 16 vCPUs (Intel Xeon)"}, {"method": "SCAN", "program": "VASP 6.6.1", "values": {"formation energy": -2.617}, "volume_above_measured_percent": -1.0}], "hybrid functionals": [{"method": "B3LYP", "program": "our DFT code", "values": {"formation energy": -2.65}, "volume_above_measured_percent": 2.0, "vCPU_hours": 1.6, "longest_run": "Our DFT code, B3LYP relaxation (36 atoms, 12 k-points, 7 steps): 3.2 min on 16 vCPUs (AMD EPYC)"}, {"method": "HSE06", "program": "our DFT code", "values": {"formation energy": -2.519}, "volume_above_measured_percent": 0.3, "vCPU_hours": 1.5, "longest_run": "Our DFT code, HSE06 relaxation (36 atoms, 12 k-points, 6 steps): 2.6 min on 16 vCPUs (AMD EPYC)"}, {"method": "HSE06", "program": "VASP 6.6.1", "values": {"formation energy": -2.521}, "volume_above_measured_percent": 0.3}, {"method": "HSE06+D3", "program": "our DFT code", "values": {"formation energy": -2.543}, "volume_above_measured_percent": -2.0, "vCPU_hours": 2.3, "longest_run": "Our DFT code, HSE06+D3 relaxation (36 atoms, 12 k-points, 7 steps): 3.6 min on 16 vCPUs (AMD EPYC)"}, {"method": "HSEsol", "program": "our DFT code", "values": {"formation energy": -2.582}, "volume_above_measured_percent": -1.8, "vCPU_hours": 1.1, "longest_run": "Our DFT code, HSEsol relaxation (36 atoms, 12 k-points, 5 steps): 2.0 min on 16 vCPUs (AMD EPYC)"}, {"method": "PBE0", "program": "our DFT code", "values": {"formation energy": -2.52}, "volume_above_measured_percent": 0.3, "vCPU_hours": 2.0, "longest_run": "Our DFT code, PBE0 relaxation (36 atoms, 12 k-points, 7 steps): 4.8 min on 16 vCPUs (AMD EPYC)"}, {"method": "r²SCAN0", "program": "our DFT code", "values": {"formation energy": -2.641}, "volume_above_measured_percent": -1.9, "vCPU_hours": 1.8, "longest_run": "Our DFT code, r²SCAN0 relaxation (36 atoms, 12 k-points, 5 steps): 3.2 min on 16 vCPUs (Intel Xeon)"}, {"method": "r²SCANh", "program": "our DFT code", "values": {"formation energy": -2.61}, "volume_above_measured_percent": -0.9, "vCPU_hours": 1.3, "longest_run": "Our DFT code, r²SCANh relaxation (36 atoms, 12 k-points, 4 steps): 1.8 min on 16 vCPUs (AMD EPYC)"}], "the RPA": [{"method": "RPA", "program": "VASP 6.6.1", "structure_from": "r²SCAN", "uncertainty_of_the_calculation": {"formation energy": 0.03, "cohesive energy": 0.05}, "notes": ["The RPA's orbitals, r²SCAN's and not PBEsol's, were chosen here partly because they matched measured energies and volumes slightly better, in tests that may have included this crystal."], "values": {"formation energy": -2.63, "cohesive energy": 6.02}}], "quantum Monte Carlo and coupled clusters": [{"method": "diffusion Monte Carlo", "program": "QMCPACK 4.4.0; Quantum ESPRESSO 7.5", "structure_from": "r²SCAN", "uncertainty_of_the_calculation": {"cohesive energy": 0.07}, "values": {"cohesive energy": 6.41}}]}, "without_a_value": [{"methods": ["AM05 in VASP"], "why": "It ran, and gave no value of this that we count. Its report says: Elemental O couldn't be calculated in AM05, so there is no formation energy."}, {"methods": ["revTPSS in VASP"], "why": "Our set-up doesn't run it."}, {"methods": ["r²SCAN-L in VASP"], "why": "Our set-up doesn't run it."}, {"methods": ["OFR2 in VASP"], "why": "Our set-up doesn't run it."}, {"methods": ["AFQMC on cohesion, on r²SCAN in our DFT code"], "why": "Our set-up doesn't run it: Its cell has over 96 electrons to be walked, which is too many for the memory that a run is given here, in the larger basis that a cohesive energy needs."}]}